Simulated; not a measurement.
{"formula": "BaPd2Ge2", "space_group": "Cmcm", "property": "Bader charges", "method": {"name": "r²SCAN, with Bader's analysis of the density", "program": "our DFT code", "known_error": "In our tests on over 100 crystals, our DFT code's and VASP's mean charges of an element differed by 0.01 e in the median, and by about 0.3 e at most, in perchlorates, where our DFT code's match a calculation with all the electrons."}, "notes": ["A Bader charge is not an oxidation state: in a salt it's usually smaller, and in an alloy it also counts how the atoms share the space.", "Our own script averages the atoms' charges, and gives any maximum of the density on a bond between two like atoms of a non-metal or metalloid to those atoms.", "Electrons between the atoms, as in an electride, count as an atom's unless the density has a maximum there."], "structure": {"cell": {"a": 7.092, "b": 5.805, "c": 11.305}, "sites": [["Ba", "4c", 0, 0.2112, 0.25], ["Pd", "8e", 0.2025, 0, 0], ["Ge", "8f", 0, 0.3113, 0.578]], "relaxed_in": "r²SCAN", "starting_structure": "a calculated one from the Alexandria database"}, "values": {"mean_charges_e": {"Ba": 1.35, "Pd": -0.58, "Ge": -0.09}, "mean_basin_volumes_Å3": {"Ba": 28.3, "Pd": 21.3, "Ge": 22.8}}, "ground_state": {"method": "r²SCAN", "program": "our DFT code", "energy_above_hull_meV_per_atom": 0, "magnetic_order": "none"}, "run_times": {"this_property": ["Our DFT code, r²SCAN single point with Bader charges (10 atoms, 432 k-points): 46 s on 4 vCPUs (AMD EPYC)."]}}